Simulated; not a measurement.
{"formula": "NaAgRhF6", "space_group": "P4_2nm", "property": "Bader charges", "method": {"name": "r²SCAN, with Bader's analysis of the density", "program": "our DFT code", "known_error": "In our tests on over 100 crystals, our DFT code's and VASP's mean charges of an element differed by 0.01 e in the median, and by about 0.3 e at most, in perchlorates, where our DFT code's match a calculation with all the electrons."}, "notes": ["A Bader charge is not an oxidation state: in a salt it's usually smaller, and in an alloy it also counts how the atoms share the space.", "Our own script averages the atoms' charges, and gives any maximum of the density on a bond between two like atoms of a non-metal or metalloid to those atoms.", "Electrons between the atoms, as in an electride, count as an atom's unless the density has a maximum there.", "The remaining notes are on the crystal's structure and ground state.", "Without a U, r²SCAN can turn an insulating oxide or halide with moments into a metal.", "r²SCAN can give a metal moments that are too large, or that the real one lacks, and can choose the wrong order."], "caution": "The crystal's structure or ground state is in some doubt; see the notes after the results.", "structure": {"cell": {"a": 4.986, "c": 10.178}, "sites": [["Na", "2a", 0, 0, 0], ["Ag", "2a", 0, 0, 0.3268], ["Rh", "2a", 0, 0, 0.6664], ["F", "4c", 0.1819, 0.1819, 0.8114], ["F", "4c", 0.184, 0.184, 0.5248], ["F", "4c", 0.2261, 0.2261, 0.1607]], "relaxed_in": "r²SCAN", "starting_structure": "a calculated one from the Alexandria database"}, "values": {"mean_charges_e": {"Na": 0.91, "Ag": 1.04, "Rh": 1.9, "F": -0.64}, "mean_basin_volumes_Å3": {"Na": 8.2, "Ag": 17.9, "Rh": 11.1, "F": 14.9}}, "ground_state": {"method": "r²SCAN", "program": "our DFT code", "energy_above_hull_meV_per_atom": 0, "magnetic_order": "ferromagnetic"}, "notes_on_the_results": {"notes": ["The remaining notes are on the crystal's structure and ground state.", "The ground state leaves out spin–orbit coupling, which is strong on Rh, and can change or remove the moments, and with them the order and any gap."]}, "run_times": {"this_property": ["Our DFT code, r²SCAN single point with Bader charges (18 atoms, 400 k-points, spin-polarised): 53 s on 16 vCPUs (Intel Xeon)."]}}